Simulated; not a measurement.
{"formula": "DyNbO4", "space_group": "I4_1/a", "property": "infrared spectrum", "method": {"name": "r²SCAN, from the harmonic vibrations at Γ and the Born charges", "program": "our DFT code", "known_error": "In our tests of r²SCAN on 200 measured infrared and Raman lines of 41 crystals, half of the frequencies were within 1.6% and nine in ten within 7%, soft ones worst, but no intensity was compared with a measurement; none of those tests used our PAW files with 4f in the core."}, "notes": ["By symmetry, the optical modes are 3Ag + 5Bg + 5Eg, seen in Raman spectra alone; 4Au + 4Eu, seen in infrared spectra alone; and 3Bu, seen in neither.", "Only a few kinds of bond are examined in naming a mode's motion, so it may also stretch others.", "The lines are at their harmonic, transverse frequencies. Stability away from Γ wasn't calculated. Intensities are areas, averaged over directions and for a mole of the formula as it's written. A relative one has the largest as 100, and is null where symmetry forbids the line. Brackets give the direction of the field that is absorbed. Only the main shares of the kinetic energy are given.", "The remaining notes are on the crystal's structure and ground state.", "Dy is calculated as trivalent, with its 4f electrons held in the core, so their moment and levels are left out. Its PAW file is pslibrary's, regenerated with an added f projector that was set by agreement with VASP.", "The gap in r²SCAN is usually too narrow, but the 4f levels that are left out, above all Pr's and Tb's, can really lie inside a wide gap, and make the real one narrower still."], "values": {"infrared_active_lines": 8, "strongest_line_cm-1": 644, "its_intensity_km_per_mol": 3029, "total_intensity_km_per_mol": 6262, "highest_polar_longitudinal_frequency_cm-1": 830, "lines": [{"frequency_cm-1": 106, "symmetry": "Bg", "relative_intensity": null, "raman_active": true, "kinetic_energy": "Nb 55%, Dy 25%, O 20%"}, {"frequency_cm-1": 124, "symmetry": "Eg", "relative_intensity": null, "raman_active": true, "kinetic_energy": "Dy 87%"}, {"frequency_cm-1": 136, "symmetry": "Eu (⊥ c)", "relative_intensity": 15, "raman_active": false, "kinetic_energy": "O 88%", "motion": "bends NbO₄ groups"}, {"frequency_cm-1": 141, "symmetry": "Au (∥ c)", "relative_intensity": 0, "raman_active": false, "kinetic_energy": "Nb 52%, Dy 29%, O 19%"}, {"frequency_cm-1": 169, "symmetry": "Bg", "relative_intensity": null, "raman_active": true, "kinetic_energy": "Dy 73%"}, {"frequency_cm-1": 189, "symmetry": "Eg", "relative_intensity": null, "raman_active": true, "kinetic_energy": "Nb 61%, O 27%", "motion": "shifts NbO₄ groups"}, {"frequency_cm-1": 190, "symmetry": "Eu (⊥ c)", "relative_intensity": 13, "raman_active": false, "kinetic_energy": "Dy 46%, Nb 34%, O 20%"}, {"frequency_cm-1": 209, "symmetry": "Au (∥ c)", "relative_intensity": 14, "raman_active": false, "kinetic_energy": "O 81%, Dy 19%", "motion": "bends NbO₄ groups"}, {"frequency_cm-1": 243, "symmetry": "Ag", "relative_intensity": null, "raman_active": true, "kinetic_energy": "O 100%", "motion": "turns NbO₄ groups"}, {"frequency_cm-1": 280, "symmetry": "Bu", "relative_intensity": null, "raman_active": false, "kinetic_energy": "O 100%", "motion": "turns NbO₄ groups"}, {"frequency_cm-1": 320, "symmetry": "Ag", "relative_intensity": null, "raman_active": true, "kinetic_energy": "O 100%", "motion": "bends NbO₄ groups"}, {"frequency_cm-1": 348, "symmetry": "Bg", "relative_intensity": null, "raman_active": true, "kinetic_energy": "O 86%", "motion": "bends NbO₄ groups"}, {"frequency_cm-1": 353, "symmetry": "Eg", "relative_intensity": null, "raman_active": true, "kinetic_energy": "O 87%", "motion": "turns NbO₄ groups"}, {"frequency_cm-1": 354, "symmetry": "Eu (⊥ c)", "relative_intensity": 19, "raman_active": false, "kinetic_energy": "O 95%", "motion": "turns NbO₄ groups"}, {"frequency_cm-1": 435, "symmetry": "Eg", "relative_intensity": null, "raman_active": true, "kinetic_energy": "O 98%", "motion": "bends NbO₄ groups"}, {"frequency_cm-1": 452, "symmetry": "Bg", "relative_intensity": null, "raman_active": true, "kinetic_energy": "O 99%", "motion": "bends NbO₄ groups"}, {"frequency_cm-1": 461, "symmetry": "Au (∥ c)", "relative_intensity": 14, "raman_active": false, "kinetic_energy": "O 92%", "motion": "bends NbO₄ groups"}, {"frequency_cm-1": 537, "symmetry": "Bu", "relative_intensity": null, "raman_active": false, "kinetic_energy": "O 100%", "motion": "bends NbO₄ groups"}, {"frequency_cm-1": 644, "symmetry": "Eu (⊥ c)", "relative_intensity": 100, "raman_active": false, "kinetic_energy": "O 78%, Nb 22%", "motion": "stretches Nb–O antisymmetrically"}, {"frequency_cm-1": 644, "symmetry": "Au (∥ c)", "relative_intensity": 32, "raman_active": false, "kinetic_energy": "O 88%", "motion": "stretches Nb–O antisymmetrically"}, {"frequency_cm-1": 694, "symmetry": "Eg", "relative_intensity": null, "raman_active": true, "kinetic_energy": "O 86%", "motion": "stretches Nb–O antisymmetrically"}, {"frequency_cm-1": 720, "symmetry": "Bg", "relative_intensity": null, "raman_active": true, "kinetic_energy": "O 81%, Nb 19%", "motion": "stretches Nb–O antisymmetrically"}, {"frequency_cm-1": 799, "symmetry": "Bu", "relative_intensity": null, "raman_active": false, "kinetic_energy": "O 100%", "motion": "stretches Nb–O symmetrically"}, {"frequency_cm-1": 803, "symmetry": "Ag", "relative_intensity": null, "raman_active": true, "kinetic_energy": "O 100%", "motion": "stretches Nb–O symmetrically"}]}, "structure": {"origin_choice": 2, "cell": {"a": 5.191, "c": 10.965}, "sites": [["Dy", "4a", 0, 0.25, 0.125], ["Nb", "4b", 0, 0.25, 0.625], ["O", "16f", 0.1778, 0.0003, 0.2852]], "relaxed_in": "r²SCAN", "starting_structure": "a calculated one from the Materials Project"}, "ground_state": {"method": "r²SCAN", "program": "our DFT code", "energy_above_hull_meV_per_atom": 0, "magnetic_order_without_4f_moments": "none"}, "notes_on_the_results": {"notes": ["The Born charges, as means over directions and each element's atoms, are 4.32 for Dy, 5.33 for Nb and −2.41 for O. A line's dipole needn't follow from the mean Born charges, since their principal values run from −3.85 to −1.53 for O."]}, "run_times": {"this_property": ["Our DFT code, r²SCAN DFPT Γ-point phonons, permittivity and Born charges with their ground state (12 atoms, 75 k-points): 5.8 min on 4 vCPUs (Intel Xeon 6975P-C)."]}}